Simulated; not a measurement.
{"formula": "Bi2CuPdO6", "space_group": "P2_1/c", "property": "Bader charges", "method": {"name": "r²SCAN+U (U = 3 eV on Cu), with Bader's analysis of the density", "program": "our DFT code", "known_error": "In our tests on over 100 crystals, our DFT code's and VASP's mean charges of an element differed by 0.01 e in the median, and by about 0.3 e at most, in perchlorates, where our DFT code's match a calculation with all the electrons."}, "notes": ["A Bader charge is not an oxidation state: in a salt it's usually smaller, and in an alloy it also counts how the atoms share the space.", "Our own script averages the atoms' charges, and gives any maximum of the density on a bond between two like atoms of a non-metal or metalloid to those atoms.", "The values leave out spin–orbit coupling.", "The remaining notes are on the crystal's structure and ground state.", "In our tests on ten oxides and oxychlorides of divalent Cu, the gap in r²SCAN with a U missed measured ones by 0.4 eV on average, and was from 1.0 too narrow to 0.4 too wide.", "r²SCAN+U can choose the wrong magnetic order, or give one to a crystal that really has none.", "Where Cu is beyond divalent, the gap and the moments can be false: r²SCAN with a U gave both to LaCuO₃, whose films are paramagnetic metals (Wang et al., arXiv:2504.07369, 2025)."], "caution": "The crystal's structure or ground state is in some doubt; see the notes after the results.", "values": {"mean_charges_e": {"Bi": 1.96, "Cu": 1.2, "Pd": 1.44, "O": -1.1}, "mean_basin_volumes_Å3": {"Bi": 17.6, "Cu": 9.5, "Pd": 10.9, "O": 11.9}}, "structure": {"cell": {"a": 5.384, "b": 5.51, "c": 10.125, "beta": 122.42}, "sites": [["Bi", "4e", 0.2128, 0.0586, 0.7194], ["Cu", "2a", 0, 0, 0], ["Pd", "2d", 0.5, 0, 0.5], ["O", "4e", 0.1667, 0.1893, 0.4872], ["O", "4e", 0.216, 0.715, 0.4328], ["O", "4e", 0.3655, 0.0481, 0.2751]], "relaxed_in": "r²SCAN+U (U = 3 eV on Cu)", "starting_structure": "a calculated one from the Alexandria database"}, "ground_state": {"method": "r²SCAN+U", "program": "our DFT code", "energy_above_hull_meV_per_atom": 63, "magnetic_order": "antiferromagnetic"}, "notes_on_the_results": {"notes": ["The remaining notes are on the crystal's structure and ground state.", "The ground state's band edges weren't searched for again with spin–orbit coupling, so its gap with that may be too wide."]}, "run_times": {"this_property": ["Our DFT code, r²SCAN+U single point with Bader charges (40 atoms, 96 k-points, spin-polarised): 77 s on 16 vCPUs (AMD EPYC)."]}}